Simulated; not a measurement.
{"defect": "a dangling bond on Ge, backed by two Si and one Ge", "passivant": "Cl", "place": "0.9 Å into the Si₀.₇₅Ge₀.₂₅ from interface 1, relaxed Si₀.₇₅Ge₀.₂₅(001) under SiO₂", "stack": "SiO₂ on relaxed Si₀.₇₅Ge₀.₂₅(001)", "series": ["one dangling bond's passivants (at H106, a dangling bond on Ge, backed by two Si and one Ge) in a stack of SiO₂ on relaxed Si₀.₇₅Ge₀.₂₅(001), by the passivant", "Cl on the dangling bonds in a stack of SiO₂ on relaxed Si₀.₇₅Ge₀.₂₅(001)", "Cl, at the dangling bond that H106 leaves in a stack of SiO₂ on relaxed Si₀.₇₅Ge₀.₂₅(001), and in stacks of the same bonding, by the channel's share of Ge"], "model": "The clean cell has 212 atoms and is 11.0 × 11.0 Å in the plane. It repeats 18 Å of Si₀.₇₅Ge₀.₂₅ and 12 Å of amorphous SiO₂, with no vacuum. In the plane the Si₀.₇₅Ge₀.₂₅ has r²SCAN's lattice constant (a = 5.495 Å). The alloy is ordered, but its atoms that bond to the film's anions are all Si, and those that bear H are Ge. Its band edges are those of a 16-atom cell of another order, which in r²SCAN lay within 0.06 eV (about 10% of the gap) of the mean of six random 64-atom ones. The film is one small, fully bonded network of about 2.3 g/cm³, which stands in for the glass. The channel's atoms with one, two and three bonds to O number 5, 2 and 1 at interface 1, and 4, 3 and 2 at interface 2. The cell has the bonds of a model of SiO₂ on relaxed Si₀.₅Ge₀.₅(001). That is one of 48 networks that were annealed by switching bonds under a model of springs, with four H atoms on chosen sorts of site. The learned potential PET-MAD relaxed the lowest, and r²SCAN chose among eight for a low energy, a clean gap, a small field in the channel and a usual density. The cell was aged until 47 anneals and pushes with PET-MAD proposed nothing that r²SCAN put 0.01 eV lower. r²SCAN then relaxed its atoms and its period. A real interface has many local structures, and this is only one. The alloy's order has two planes of pure Si and two of half Ge in turn, which a trend with depth will follow.", "method": "Plane-wave PAW DFT in our DFT code, with waves that fade out about a cutoff of 510 eV and end at 561, the one k-point (¼, ¼, ¼) and 0.01 eV of Gaussian smearing. The meta-GGA r²SCAN and the screened hybrid HSE06 each relaxed all the atoms, at a fixed lattice. The learned potential PET-MAD, which knows no charge, relaxed 10 starts of the bare defect and 40 with the passivant, and proposed their forms. Rough neutral single points, and then the relaxed states' orbitals, suggested which charges could be stable with the Fermi level between about -1.6 and 2.6 eV on HSE06's scale below. No charge past ±4 was tried, nor past ±2 in a cell that differs from the clean one only by an O atom or an added H. r²SCAN relaxed the likeliest forms, and any that were built by rule, with the charge +1, 0 or −1 when bare and 0 with the passivant. In each charge that the passivated one held, it also relaxed any new form among the lowest two that another learned potential found from those forms and 32 or more distortions. For the passivated defect that search had two rounds, whose starts and forms are counted together, repeats included. The second had more and other distortions, and handed up to twice as many forms to r²SCAN. HSE06 relaxed the lowest of them, and further starts. Each charge's lowest state was then solved again with a free spin and a search for lower electronic states. A charge counts only if it stays at the defect, and its periodic images are removed by this study's own solution of Komsa and Pasquarello's model for layered dielectrics. The single points are only of the charges that HSE06 holds. So small a cell can't show a shallow level. A layer's band edges are calculated apart, in the same functional on a k-mesh, and lined up by the potential at its inner atoms. They are the bulk material's, and lack a thin layer's confinement, though a monolayer's are those of the lone sheet. A crystal's have r²SCAN's shift from spin–orbit coupling, which nothing else has, and a glass's lie in the tails of its bands. No energy has vibrations or temperature.", "known_errors": "Against 10 measured activation energies of H₂'s reaction with dangling bonds and of the H's loss, with zero-point terms, HSE06 was 0.35 eV off on average (16% of their size). That missed our marks, but beat predicting no change between like cases. The others' mean misses were: HISS 0.36 eV (17%), r²SCAN 0.39 eV (18%). At the Si and Ge of a channel, its barriers counted from H₂ in the gas were on average 0.33 eV too low (21%), and its energies to free an H atom 0.48 eV too high (18%). Some of the measured barriers count from H₂ dissolved in the oxide, which could move that first error by 0.1 eV (6%) either way. Those are all in Si, SiGe, SiC or SiO₂, and no other material's, passivant's or step's energy was checked. r²SCAN's anharmonic X–H stretches were on average 2.6% from 12 measured ones, some of them on free surfaces. That failed our check, as it did no better between like cases than predicting no change. Against 10 measured levels of dangling bonds at Si and SiC under SiO₂, HSE06 was 0.58 eV off on average (28% of the gap). That failed our check, as it did no better between like cases than predicting no change. On Si its +1/0 levels were on average 0.31 eV too low (28%), and its 0/−1 levels 0.13 eV too high (12%). On SiC those of a C adatom over a second-layer C, which may not be the measured centre, were 2.01 eV too high (62%). Against 46 measured levels of main-group defects in bulk crystals, placed in the middle of such stacks' channels, HSE06 gave a value for 43, and was 0.13 eV off on average (7% of the gap). That missed our marks, but beat predicting no change between like cases. Against 24 measured levels of transition metals placed likewise, HSE06 was 0.18 eV off on average (13% of the gap). That passed our check. Against 9 measured levels in insulators, which are less surely assigned, HSE06 gave a value for 7, and was 0.54 eV off on average (8% of the insulator's calculated gap), mostly too low. That missed our marks, but beat predicting no change between like cases. Against 36 measured valence offsets at insulators, HSE06 was 0.73 eV off on average (36% of their size), mostly too low. That missed our marks, but beat predicting no change between like cases. HSE06's isotropic hyperfine couplings were a median of 22% from 9 measured ones. That missed our marks, but beat predicting no change between like cases. A 4×4 k-mesh moved r²SCAN's formation energies of seven defects by up to 0.03 eV (about 1%) in a stack on Si that is 12 Å wide, and a Si vacancy's by 0.18 eV (about 5%) in one of 11 Å. The search for forms had one round unless the method says two, and it can miss a lower one, above all in a glass. After one round, a harder search put some charge over 0.1 eV lower in r²SCAN in 18 of 70 random defects, by 0.55 eV on average (19% of those formation energies) and up to 1.3. After two, a third round did so in 8 of 50 others, by 0.47 eV on average (23% of those formation energies) and up to 1.0. A state with fewer than two unpaired electrons had our DFT code's light search for lower electronic states, and its standard one lowered none of 180 such states. In 139 defects, VASP's r²SCAN levels on the same structures differed by 0.02 eV on average (0.8% of the first layer's HSE06 gap). In 73 cases drawn at random, a wider search from another seed found a passivated form over 0.1 eV lower in r²SCAN for 21, by up to 3.44 eV (74% of its binding energy). In 69 cases, VASP's r²SCAN binding energy on the same structures differed by 0.03 eV on average (0.5%).", "notes": ["The stack was built round an H atom at this site, so a larger passivant may have less room than one that was there as the insulator grew.", "In each charge the search preferred forms in which the passivant stays as a cap on that atom. One with other bonds can be lower.", "Bare: In r²SCAN the search found a lower electronic state for charge +1, whose energy is given without a relaxation of its own.", "Bare: At a level outside the gap of Si₀.₇₅Ge₀.₂₅, one of the two charges would in time give its carrier to those bands. It stays at the defect here, since this thin cell's gap is wider or its own atoms hold it.", "With the passivant: No other charge was run, as no form had an orbital at the defect that could take one in that range. This cell can't show a shallow level."], "conventions": "Edges, levels and orbitals count from each functional's own valence edge of Si₀.₇₅Ge₀.₂₅, where that layer comes nearest to the bare defect. A built-in field makes that edge vary with depth, which moves any energy that changes the charge. A binding energy is what it takes to remove the passivant, and a reaction energy is negative where passivation gives energy off. An energy at an edge or at mid-gap has the Fermi level there in Si₀.₇₅Ge₀.₂₅, and each defect in its lowest held charge. Atoms keep their numbers in the clean stack, added ones follow those, and z runs across the layers. Each near atom is at its periodic image nearest the defect, so a bond may cross the cell's edge. An IAO charge is an atom's charge in our DFT code's intrinsic atomic orbitals.", "band_edges_eV": {"HSE06": {"Si₀.₇₅Ge₀.₂₅": {"valence": 0.0, "conduction": 1.01}, "amorphous SiO₂": {"valence": -4.16, "conduction": 3.31}}, "HISS": {"Si₀.₇₅Ge₀.₂₅": {"valence": 0.0, "conduction": 1.27}, "amorphous SiO₂": {"valence": -4.7, "conduction": 3.84}}, "TASK": {"Si₀.₇₅Ge₀.₂₅": {"valence": 0.0, "conduction": 0.94}, "amorphous SiO₂": {"valence": -3.94, "conduction": 4.55}}, "r²SCAN": {"Si₀.₇₅Ge₀.₂₅": {"valence": 0.0, "conduction": 0.67}, "amorphous SiO₂": {"valence": -3.56, "conduction": 2.8}}, "G₀W₀ from HSE06, in the bulk crystal, on HSE06's scale, with no like correction to the defect's levels": {"known_error": "G₀W₀'s edges aren't shown to be better than the hybrids'. It has no vertex terms or vibrations, its gap of Si is 1.41 eV, or 26% over the 1.12 measured at room temperature, and a start from r²SCAN made seven crystals' gaps 6 to 15% narrower.", "Si₀.₇₅Ge₀.₂₅": {"valence": -0.55, "conduction": 0.72}}}, "binding_energy_eV": {"against a free Cl atom": {"with both in charge 0": {"HSE06": 3.28, "HISS": 3.35, "r²SCAN": 3.44}, "at the valence edge": {"HSE06": 3.28, "HISS": 3.35, "r²SCAN": 3.44}, "at mid-gap": {"HSE06": 3.26, "HISS": 3.35, "r²SCAN": 3.36}, "at the conduction edge": {"HSE06": 2.75, "HISS": 2.87, "r²SCAN": 3.03}}}, "reaction_energy_at_mid-gap_eV": {"exchanging atoms with Cl₂ molecules": {"HSE06": -1.95, "HISS": -2.14, "r²SCAN": -2.06}, "from HCl, giving off 1/2 H₂": {"HSE06": -0.97, "HISS": -1.12, "r²SCAN": -1.1}}, "effect on the gap of Si₀.₇₅Ge₀.₂₅": {"bare, it has a deep level in the gap; with the passivant, it is neutral across the gap": ["HSE06", "HISS", "r²SCAN"]}, "lowest_held_charges_as_the_Fermi_level_rises_through_that_gap": {"bare": {"HSE06": ["0", "−1"], "HISS": ["0", "−1"], "TASK": ["0", "−1"], "r²SCAN": ["0", "−1"]}, "passivated": {"HSE06": ["0"], "HISS": ["0"], "r²SCAN": ["0"]}}, "charge_transition_levels_eV": {"bare": {"+1/0": {"HSE06": -0.27, "HISS": -0.17, "TASK": -0.62, "r²SCAN": -0.36}, "0/−1": {"HSE06": 0.48, "HISS": 0.79, "TASK": 0.33, "r²SCAN": 0.26}}, "passivated": "No deep level was found."}, "agreement_of_the_functionals": {"spread_of_the_binding_energy_at_mid-gap": "0.10 eV, or 3% of HSE06's binding energy", "all_give_the_reaction_with_the_elements_one_sign": true, "all_give_one_effect_on_the_gap": true}, "bare_at_mid-gap_in_HSE06": [{"charge": "−1", "net_spin_moment_mu_B": 0, "atoms": [{"atom": "Ge102", "bonds_angstrom": {"Si94": 2.45, "Si105": 2.454, "Ge91": 2.517}, "bond_angles_degrees": [94.0, 95.7, 103.3], "iao_charge": -0.31, "iao_charge_in_the_clean_stack": -0.04}], "largest_move_of_a_host_atom_angstrom": {"within 5 Å": 0.46, "beyond": 0.06}, "localised_orbitals": [{"eV": -0.01, "spin": "both", "filling": 1.0, "share_on_the_near_atoms": 0.71, "largest_shares": {"Ge102": 0.41, "Si94": 0.09}}], "included_correction_for_periodic_images_eV": 0.05}], "passivated_in_HSE06": [{"charge": "0", "net_spin_moment_mu_B": 0, "atoms": [{"atom": "Cl213", "bonds_angstrom": {"Ge102": 2.176}, "iao_charge": -0.27}, {"atom": "Ge102", "bonds_angstrom": {"Cl213": 2.176, "Si105": 2.397, "Si94": 2.399, "Ge91": 2.466}, "bond_angles_degrees": [99.2, 107.1, 107.7, 108.7, 109.6, 123.1], "iao_charge": 0.14, "iao_charge_in_the_clean_stack": -0.04}], "new_bonds_angstrom": {"Ge102–Cl213": 2.18}, "largest_move_of_a_host_atom_angstrom": {"within 5 Å": 0.22, "beyond": 0.08}, "included_correction_for_periodic_images_eV": 0.0, "near_atoms_angstrom": {"Ge102": [-0.62, 0.8, -0.39], "Cl213": [0.62, -0.8, 0.39], "Si94": [-1.98, -0.48, -1.91], "Si105": [-1.53, 2.01, 1.47], "O158": [1.65, 1.63, 1.85], "Ge91": [0.85, 2.28, -1.71], "O212": [-1.95, -2.55, 0.44], "O209": [-0.45, 3.12, 1.97], "O150": [-2.16, 1.29, 2.78], "O155": [3.14, -0.51, 1.97], "Si133": [3.15, 1.07, 1.96], "Ge89": [0.88, -3.32, -1.86], "Si97": [2.81, -2.64, -0.64], "O143": [-2.72, 2.74, 0.67], "O178": [-0.52, -2.78, 2.75], "O195": [2.69, -2.79, 1.02], "Si90": [3.61, -0.65, -1.75], "Si141": [-1.4, -3.54, 1.6], "Si117": [3.75, -1.98, 1.94]}}], "run_times": ["r²SCAN relaxation in our DFT code, 8 runs (211 to 212 atoms): 31 to 299 s each on 16 vCPUs (AMD EPYC, AMD EPYC 9755, Intel Xeon, Intel Xeon 6975P-C).", "search of the defect's forms with the learned potential PET-MAD, 3 runs (211 to 212 atoms): 181 to 233 s each on 16 vCPUs (AMD EPYC).", "r²SCAN single point with a search for lower states in our DFT code, 4 runs (211 to 212 atoms): 92 to 494 s each on 16 vCPUs (AMD EPYC, Intel Xeon).", "r²SCAN rough single points on the proposed forms in our DFT code, 2 runs (211 to 212 atoms): 50 to 77 s each on 16 vCPUs (Intel Xeon).", "HSE06 relaxation in our DFT code, 5 runs (211 to 212 atoms): 258 to 1,616 s each on 16 vCPUs (AMD EPYC, Intel Xeon).", "HSE06 single point with a search for lower states in our DFT code (212 atoms): 30 s on one H200.", "HSE06 single point with a search for lower states in our DFT code, 3 runs (211 atoms): 595 to 2,065 s each on 32 vCPUs (AMD EPYC 9755, Intel Xeon).", "HISS single point with a search for lower states in our DFT code, 4 runs (211 to 212 atoms): 45 to 59 s each on one H100.", "HISS single point with a search for lower states in our DFT code (212 atoms): 56 s on one H200.", "TASK single point with a search for lower states in our DFT code, 3 runs (211 atoms): 11 to 17 s each on one H100.", "TASK single point with a search for lower states in our DFT code (212 atoms): 88 s on 16 vCPUs (AMD EPYC).", "r²SCAN relaxation in our DFT code, 2 runs (212 atoms): 11 to 13 s each on one H100.", "relaxations with a learned potential, and not DFT, 2 runs (212 atoms): 5 to 7 s each on one shared H100.", "r²SCAN single point with a search for lower states in our DFT code (212 atoms): 11 s on one H100.", "HSE06 relaxation in our DFT code (212 atoms): 15 s on one H100.", "HSE06 single point with a search for lower states in our DFT code (212 atoms): 33 s on one H100."]}